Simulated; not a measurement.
{"formula": "Ba2NiPt", "space_group": "R3m", "property": "one free layer's structure and bands, and the energy to peel it off the crystal", "method": {"name": "r²SCAN+rVV10", "program": "dft", "known_error": "Layers with moments or a Hubbard U are all but untested against measurement, and in our tests of r²SCAN+rVV10 on others its exfoliation energies lay within the wide scatter of measurements for three crystals and 35% under the one measurement for a fourth, and of gapless layers only graphene has been compared, whose work function it put 0.3 eV too low."}, "notes": ["The layer's values leave out spin–orbit coupling.", "The free layer keeps the order of spins that it has within the crystal, and no other was tried.", "r²SCAN can give a metal moments that the real one lacks, so the layer's may be false, and so may the bands that it has with them.", "The layer was relaxed with about 14 Å of vacuum between its images, keeping its symmetry, and wasn't tested for distortions or unstable vibrations. Its cell is converged to about 0.3% by its stress, with any steps made between relaxations in fixed cells.", "The space group and the ground state are the bulk crystal's, as are the sizes of the errors in the later notes, though their warnings about the method hold for the layer too."], "caution": "Some of these results are doubtful; see the notes after them.", "structure": {"free_layer": {"layer_group_in_its_standard_setting": "p-6m2", "cell": {"a": 4.353, "b": 4.353, "gamma": 120.0}, "columns": ["element", "x", "y", "height_Å", "moment_within_its_sphere_μB"], "atoms": [["Ba", 0.0, 0.0, -2.046, 0.03], ["Ba", 0.0, 0.0, 2.046, 0.03], ["Ni", 0.3333, 0.6667, 0.0, 0.58], ["Pt", 0.6667, 0.3333, 0.0, 0.14]], "relaxed_in": "r²SCAN+rVV10"}, "bulk_crystal": {"cell": {"a": 4.339, "c": 25.281}, "sites": [["Ba", "3a", 0, 0, 0], ["Ba", "3a", 0, 0, 0.1633], ["Ni", "3a", 0, 0, 0.4148], ["Pt", "3a", 0, 0, 0.7485]], "relaxed_in": "r²SCAN+rVV10", "starting_structure": "a calculated one from the Alexandria database"}}, "values": {"exfoliation_energy_meV_per_Å2": 37.5, "exfoliation_energy_meV_per_atom": 153, "layer_band_gap_eV": 0.0, "layer_states_at_fermi_level_per_eV_per_atom": 0.67, "layer_work_function_eV": 2.71, "layer_magnetic_order": "ferromagnetic", "layer_net_moment_μB_per_formula_unit": 1.28, "layer_thickness_between_outermost_nuclei_Å": 4.09, "layer_strain_when_freed_percent": 0.3, "layer_spacing_in_the_crystal_Å": 8.43, "shortest_contact_between_layers_Å": 4.97}, "ground_state": {"method": "r²SCAN+rVV10", "program": "dft", "energy_above_hull_meV_per_atom": 88, "magnetic_order": "ferromagnetic", "kind_of_order_is_decided_in_this_method": false}, "notes_on_the_results": {"notes": ["Those differ slightly, which adds to the error of any difference between the runs, and can by itself fail a check.", "The shortest contact between the crystal's layers is Ba–Ba, which may be partly a chemical bond, unlike those in the van der Waals crystals of our tests.", "The remaining notes are on the crystal's structure and ground state.", "The magnetic order is undecided, since the lowest states are too close to rank with confidence. DFT often gives a metal weak moments that the real one lacks, so this one's may not be real."]}, "run_times": {"this_property": ["r²SCAN+rVV10 single point, 2 runs (4 atoms, 1,352 k-points, spin-polarised): 46 s to 1.7 min each on 16 vCPUs (AMD EPYC).", "r²SCAN+rVV10 single point, 2 runs (4 atoms, 169 k-points, spin-polarised, cell with vacuum): 66 to 68 s each on 4 vCPUs (AMD EPYC).", "r²SCAN+rVV10 relaxation in a fixed cell, 3 runs (4 atoms, 169 k-points, spin-polarised, cell with vacuum, 3 steps): 33 to 53 s each on 16 vCPUs (AMD EPYC), summing to 2.2 min.", "r²SCAN+rVV10 single point with band energies (4 atoms, 169 k-points, bands at 90 k-points, spin-polarised, cell with vacuum): 36 s on 16 vCPUs (AMD EPYC).", "Together these used 94 vCPU-minutes."]}}